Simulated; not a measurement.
{"formula": "Mg2GaSbN4", "space_group": "Pmn2_1", "property": "point defect", "of": {"defect": "Nd on Mg's site"}, "method": {"name": "HSE06 supercell at one k-point, with the atoms held where r²SCAN left them after a search in PBEsol, and corrected for its size, with the 4f electrons of Nd held in the core, as many as Nd³⁺ has", "program": "VASP 6.6.1, with our DFT code for the band gap and the permittivities, and pydefect 0.10.1 for the correction", "known_error": "This sort of defect wasn't checked systematically, but donors' levels deeper than 0.1 eV were 0.3 eV from measured ones on average, and anion vacancies' 0.5 eV; any level at which the 4f shell of Nd gains or loses an electron is missing, and so is any charge that needs one."}, "notes": ["Charges from +1 to −1 were calculated, in a supercell of 64 atoms whose images lie 10.3 Å apart. There, at one mean-value k-point, away from Γ, VASP relaxed eleven defect structures with PBEsol, and then, with r²SCAN, the best at each charge that the defect held. A relaxation stops, often at its first step in the second functional, once it is predicted to gain under 4 meV more in the first or 8 meV in the second, and that gain is counted. One that runs out of steps may have up to 50 meV left. The size correction (after Kumagai and Oba) uses a static permittivity of 7.9 to 9.8 by axis.", "Only the nearest neighbours are listed, so longer bonds may be left out.", "The remaining notes are on the crystal's structure and ground state.", "The gap in r²SCAN is typically 20 to 30% too narrow, by our tests."], "caution": "Some of these results are doubtful; see the notes after them.", "structure": {"cell": {"a": 6.55, "b": 5.872, "c": 5.34}, "sites": [["Mg", "4b", 0.2497, 0.1658, 0], ["Ga", "2a", 0, 0.3377, 0.4949], ["Sb", "2a", 0, 0.6579, 0.9945], ["N", "2a", 0, 0.3436, 0.1298], ["N", "2a", 0, 0.6499, 0.6212], ["N", "4b", 0.2482, 0.1757, 0.6063]], "relaxed_in": "r²SCAN", "starting_structure": "a calculated one from the Alexandria database"}, "values": {"host_band_gap_eV": 2.64, "stable_charges": [1, 0], "transition_levels": [{"charges": "+1/0", "above_valence_band_eV": 2.61, "below_conduction_band_eV": 0.03, "kind": "shallow donor"}]}, "ground_state": {"method": "r²SCAN", "program": "our DFT code", "energy_above_hull_meV_per_atom": 0, "magnetic_order": "none"}, "notes_on_the_results": {"notes": ["VASP then ran HSE06 on two of the defect's structures and on the perfect cell, with the atoms held. Those are the states that were stable in r²SCAN or might become so, and the hybrid hasn't tested any other charge. The valence-band top is the perfect cell's highest level, moved by r²SCAN's step from its k-point to the true top, and the gap of 2.6 eV is HSE06's by our DFT code. These values leave out spin–orbit coupling, which hardly changes the ground state's gap.", "As the Fermi level rises through the gap, the defect's charge goes from +1 to 0. (+1/0) is shallow: no deeper state of its electron was found, and a hydrogen-like model with a calculated band mass of 0.2 free-electron masses binds it by roughly 0.034 eV. No negative state was found to be stable in the gap.", "Counting from the valence-band top, the study from r²SCAN's energies, in the same gap, has (+1/0) shallow, about 0.034 eV from the conduction-band bottom by a hydrogen-like model.", "At a charge of +1, it has 4 N at 2.28 to 2.35 Å, where Mg had 4 N at 2.06 to 2.10 Å.", "In HSE06 some of the charge is in a band at a charge of 0, so that state is left out.", "The 4f electrons of Nd are held in the core, so any band edge, level or trapping that they would bring is left out. At a charge of −1 the extra electrons spread widely from each of the search's usual starting structures that settled in PBEsol, whose conduction band lies too low. So four distorted starting structures were relaxed again at a k-point where that band lies 0.68 eV higher. The lowest structure that kept those electrons localised was relaxed in r²SCAN at the usual k-point, and kept them there too.", "These further numbers aren't settled. A state at a charge of 0 isn't counted, since some of the charge is in a band. If it is counted, then by HSE06's own states, at +1 and 0, (+1/0) lies 0.46 eV inside the conduction band. The energy of so spread an electron depends on the cell. At its one k-point, the perfect crystal's lowest empty level lies 0.88 eV above the conduction-band bottom, and the electron gains up to 0.16 eV by exchange with itself.", "A shallow level's depth isn't the hybrid's own, since the model takes its mass and permittivity from the study in r²SCAN. HSE06 often makes so wide a gap too narrow, by a few tenths of an eV or, in the widest, by over 2 eV, so levels may lie further from one edge or both than is given, and one just inside the true gap may be missed."]}, "run_times": {"this_property": ["Our DFT code, r²SCAN single point (16 atoms, 48 k-points): 5 s on 4 vCPUs (AMD EPYC 9R45).", "Our DFT code, HSE06 single point with band energies (16 atoms, 54 k-points, bands at 2 k-points): 60 s on 16 vCPUs (AMD EPYC).", "Our DFT code, r²SCAN single point with band energies (16 atoms, 108 k-points, bands at 4 k-points): 16 s on 4 vCPUs (AMD EPYC).", "Our DFT code, r²SCAN DFPT Γ-point phonons, permittivity and Born charges with their ground state (16 atoms, 72 k-points, 336-point k-mesh for the density and further k-points of its own for the field's response): 1.8 min on 16 vCPUs (AMD EPYC).", "pydefect, finite-size charge corrections, 12 runs: 2 s each on 4 vCPUs (Intel Xeon), summing to 24 s.", "Its runs, timed or not, include those on the perfect crystal, and the semilocal search for the defect's structures."]}}